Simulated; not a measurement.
{"formula": "AlVTe2O8", "space_group": "P2_1/c", "property": "relaxed structure and ground state", "method": {"name": "B3LYP", "program": "dft", "in_general": "The crystal is relaxed with density functional theory in a plane-wave PAW code, using B3LYP, a hybrid functional that was fitted to molecules, with a fifth of exact exchange, with spin. DFT starts from a learned potential's guess (PET-MAD or PET-OMat) where that lies near the starting structure, and from the starting structure too where the guess goes far. A few collinear magnetic orders are tried wherever a moment survives, and the relaxation keeps the starting symmetry unless such an order lowers it. All this is at 0 K, for perfectly ordered crystals, without zero-point energy, spin–orbit coupling, a Hubbard U or long-range dispersion forces. Here r²SCAN relaxes each crystal first and searches its magnetic orders. B3LYP then relaxes it again on a coarser k-mesh, and its energy is corrected to the usual mesh by the change that r²SCAN shows between the two. In HSE06, where we tested it, that leaves an error of about 2 meV per atom in an insulator, and up to 20 in a metal. Where both functionals give a crystal no moments and a gap of over 0.15 eV, and r²SCAN shows that the coarser mesh displaces its structure, that is corrected in the same way."}, "values": {"volume_Å3_per_atom": 14.28, "density_g_per_cm3": 4.47, "band_gap_eV": 4.65, "least_direct_gap_eV": 4.67, "magnetic_order": "none"}, "structure": {"cell": {"a": 8.473, "b": 4.881, "c": 17.882, "beta": 112.05}, "sites": [["Al", "4e", 0.0074, 0.2461, 0.1733], ["V", "4e", 0.2598, 0.2248, 0.4257], ["Te", "4e", 0.2032, 0.6503, 0.0719], ["Te", "4e", 0.306, 0.7325, 0.7754], ["O", "4e", 0.0395, 0.0851, 0.583], ["O", "4e", 0.1007, 0.0455, 0.9001], ["O", "4e", 0.0971, 0.5655, 0.2505], ["O", "4e", 0.2032, 0.5655, 0.8595], ["O", "4e", 0.2106, 0.0692, 0.2109], ["O", "4e", 0.3144, 0.1136, 0.53], ["O", "4e", 0.3576, 0.6061, 0.1805], ["O", "4e", 0.4213, 0.1398, 0.9146]], "relaxed_in": "B3LYP", "starting_structure": "a measured one from the Crystallography Open Database", "before_relaxation": {"space_group": "P2_1/c", "cell": {"a": 7.935, "b": 4.841, "c": 17.697, "beta": 112.86}, "sites": [["Al", "4e", 0.0121, 0.2488, 0.1756], ["V", "4e", 0.2713, 0.2241, 0.4285], ["Te", "4e", 0.2065, 0.6642, 0.0697], ["Te", "4e", 0.3295, 0.7344, 0.7791], ["O", "4e", 0.0339, 0.0806, 0.5798], ["O", "4e", 0.0967, 0.0465, 0.9007], ["O", "4e", 0.0995, 0.5707, 0.2507], ["O", "4e", 0.2224, 0.5689, 0.8616], ["O", "4e", 0.2324, 0.0759, 0.2144], ["O", "4e", 0.3317, 0.1088, 0.534], ["O", "4e", 0.3723, 0.6117, 0.1797], ["O", "4e", 0.4444, 0.1263, 0.9202]]}}, "measured": ["Measured at 298 K: a = 7.935 Å, b = 4.841 Å, c = 17.697 Å and β = 112.86° (Bae et al., Inorganic Chemistry, 2016; COD 4344686). The relaxed volume is 9.4% larger. In the measured cell, the relaxed fractional coordinates put every atom within 0.19 Å of its measured place."], "notes_on_the_results": {"notes": ["Relaxed AlVTe₂O₈: space group P2_1/c, 48 atoms in the primitive cell, 14.28 Å³ per atom, 4.47 g/cm³", "Neighbours: Al has 6 O at 1.81 to 2.08 Å [AlO₆ octahedron, uneven bonds, angles 80 to 98°]. V has 4 O at 1.60 to 1.83 Å [VO₄ tetrahedron, uneven bonds]. Te1 has 3 O (1 at 1.87, 1 at 1.90 and 1 at 1.91 Å) [TeO₃ trigonal pyramid]. Te2 has 4 O at 1.86 to 2.16 Å. O1 and O5 have 1 Te at 1.86 to 1.87 Å and 1 Al at 1.81 to 1.92 Å (Te–O–Al 134 to 138°). O2 has 1 V at 1.68 Å and 1 Al at 1.92 Å (V–O–Al 144°). O3 has 1 Te at 1.93 Å and 2 Al at 2.03 and 2.08 Å. O4 has 1 V at 1.79 Å, 1 Al at 1.89 Å (V–O–Al 125°) and 1 Te at 2.16 Å. O6 has 1 V at 1.83 Å and 1 Te at 1.91 Å (V–O–Te 129°). O7 has 2 Te at 1.90 and 2.06 Å (121° apart). O8 has 1 V at 1.60 Å. The shortest Al–V distance is 3.27 Å and Al–Al 3.71 Å.", "The strongest bonds, judged by their lengths, form layers, and the shortest contact between those is O–O at 3.11 Å.", "Formation energy: −1.943 eV per atom, from fcc Al (space group Fm-3m), bcc V (space group Im-3m), trigonal Te (space group P3_121) and O₂ molecules.", "Magnetism: no moments.", "r²SCAN had relaxed the crystal to 13.10 Å³ per atom.", "Band gap (B3LYP): 4.65 eV, indirect, from a point near k = (0.41, 0, −0.56) to the zone-boundary point k = (0.5, 0, 0). At their nearest, the two edges' k-points lie 0.16 Å⁻¹ apart. The least direct gap is 4.67 eV, at a point near k = (0.47, 0, −0.76). On this structure r²SCAN's gap is 3.27 eV, and its least direct gap is 3.28 eV. Here k is in the reciprocal axes of the conventional cell."]}, "run_times": {"this_calculation": ["The learned potential PET-OMat, first guess at the structure, which DFT may not use (48 atoms): 19 s on 4 vCPUs (AMD EPYC).", "r²SCAN single point, 2 runs (48 atoms): 31 s (70 k-points) and 32 s (16 k-points, spin-polarised) on 16 vCPUs (AMD EPYC).", "r²SCAN single point (48 atoms, 6 k-points): 11 s on 4 vCPUs (AMD EPYC).", "r²SCAN relaxation, 2 runs (48 atoms): 31 s (16 k-points, 10 steps) and 42 s (70 k-points, 2 steps) on 16 vCPUs (AMD EPYC).", "B3LYP relaxation, 2 runs (48 atoms, 6 k-points): 72 s (2 steps) and 5.6 min (10 steps) on 16 vCPUs (Intel Xeon).", "r²SCAN single point with band energies, 3 runs (48 atoms, 12 k-points): from 10 s (bands at 10 k-points) to 23 s (bands at 41 k-points) on 16 vCPUs (AMD EPYC), summing to 47 s.", "B3LYP single point with band energies (48 atoms, 8 k-points, bands at 3 k-points): 64 s on 16 vCPUs (AMD EPYC).", "Together these used 2.9 vCPU-hours."]}}